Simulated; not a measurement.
{"formula": "WC", "space_group": "P-6m2", "property": "sound speeds, the Debye temperature, and rough estimates of the thermal conductivity", "method": {"name": "Christoffel's equation for sound, starting from the crystal as relaxed in SCAN", "program": "VASP 6.6.1", "run_in": "SCAN", "by_quantity": ["Debye temperature, longitudinal speed of sound, transverse speed of sound: SCAN, from the elastic constants"], "in_general": "The elastic constants, from strained cells in the ground state's own method, give the speeds and the Debye temperature. Cahill's model gives the conductivity of a glass, and Slack's formula a rough one for the crystal, with no scattering calculated and the anharmonicity guessed from Poisson's ratio. In our test on 51 measured crystals, with r²SCAN's elastic constants, Slack's was typically off by a factor of 2.6, either way. The ground state's own program gives the stresses. Our own scripts fit the elastic constants to them, and apply the published formulas."}, "structure": {"cell": {"a": 2.898, "c": 2.826}, "sites": [["W", "1a", 0, 0, 0], ["C", "1d", "1/3", "2/3", 0.5]], "relaxed_in": "SCAN", "starting_structure": "a measured one from the Crystallography Open Database"}, "values": {"longitudinal_sound_speed_of_a_polycrystal_in_km/s": 7.15, "shear_sound_speed_of_a_polycrystal_in_km/s": 4.31, "Debye_mean_of_the_sound_speeds_in_km/s": 4.75, "highest_sound_speed_in_any_direction_in_km/s": 7.98, "lowest_sound_speed_in_any_direction_in_km/s": 3.91, "acoustic_impedance_of_a_polycrystal_in_MRayl": 113.1, "Debye_temperature_from_the_elastic_constants_in_K": 650, "least_lattice_thermal_conductivity_at_300_K_by_Cahill's_model_in_W/(m_K)": 1.44, "lattice_thermal_conductivity_at_300_K_by_Slack's_formula_in_W/(m_K)": null}, "notes_on_the_results": {"notes": ["Sound, from the elastic constants by VASP's SCAN: in a polycrystal 7.15 km/s lengthwise and 4.31 in shear, from a bulk modulus of 415 GPa, a shear modulus of 294 GPa and a density of 15.83 g/cm³. Its acoustic impedance is 113.1 MRayl.", "The three waves' speeds in km/s are 6.84, 4.48 and 3.91 along a; 7.98, 4.48 and 4.48 along c. Over all directions they range from 3.91 to 7.98.", "Debye temperature: 650 K, from a mean speed of 4.75 km/s, which is over the single crystal's directions and weights the slowest waves most.", "Cahill's model gives 1.44 W/(m K) at 300 K for the conductivity that its lattice would have as a glass, which is roughly the least that it could have.", "In SCAN it is a metal, whose electrons carry and scatter heat, so Slack's estimate is left out."]}, "run_times": {"this_calculation": ["The learned potential PET-OMat, finite-difference Hessian to precondition DFT's relaxation, 4 runs (2 atoms): 1 to 8 s each on 4 vCPUs (AMD EPYC), summing to 17 s.", "VASP, SCAN relaxation in a fixed cell for the elastic constants, 2 runs (2 atoms, 22,736 k-points, 1 step): 86 to 87 s each on 16 vCPUs (AMD EPYC).", "VASP, SCAN relaxation in a fixed cell for the elastic constants, 2 runs (2 atoms, 22,736 k-points, 3 steps): 9.3 to 12 min each on 32 vCPUs.", "Together these used 12 vCPU-hours."]}}